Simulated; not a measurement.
{"fragment": "SiH3", "formula": "SiH3", "covered_by": "acac*, 3 in the cell, or 1.6 a nm²", "abbreviations": {"acac": "acetylacetonate, C5H7O2"}, "face": "Ir(211)", "about": "Part of a network of reactions for the thermal atomic layer deposition of Ir on itself. The slab was cut from the crystal at rev-vdW-DF2's lattice (a = 3.859 Å), and is 8.5 Å thick, with its lowest 50% of atoms held. It has (111) terraces three atoms wide, between (100) steps. In rev-vdW-DF2's tests of this slab with Cl, CO and an adatom, a finer k-mesh than the energies' moved an energy of adsorption by up to 0.008 eV (0.4%), a wider cell (where the site was the same) by 0.009 eV (0.5%), and more held layers by 0.02 eV (1.2%), where the percentages are of those energies' mean size.", "method": "Plane-wave PAW DFT in our DFT code. rev-vdW-DF2 made the structures and vibrations, from starts that learned potentials proposed, and r²SCAN+rVV10, optB88-vdW and RPBE are single points on those structures. optB88-vdW is close kin to rev-vdW-DF2, so their agreement shows little. RPBE has no dispersion, so it binds large fragments too weakly, to the slab and to each other. A star marks what is adsorbed. Energies are electronic, with no zero-point energy unless they say so. PET-MAD ran with D3 dispersion. The slab is Ir120, with its lowest 60 atoms held, in a cell of 1.82 nm² by 27.5 Å, with a dipole correction. Its k-mesh is 2×2 shifted for structures and 2×2 shifted for energies, which are extrapolated from a Gaussian smearing of 0.2 eV. Each energy had a search for lower electronic states. rev-vdW-DF2's also tested for a magnet, and the other methods have spin only where it found one. In a bond or a structure the slab's atoms are marked (s) and the layer's (l), and z is from the slab's highest atom under the layer alone. Atoms count as bonded within 1.22 times the sum of their covalent radii plus 0.1 Å, and hollows of different stacking aren't told apart. Wavenumbers are with the slab held still, so by the reduced mass the stretch of a bond to one of its atoms is too low, by up to about half where that atom is much the lighter. The layer is held still too, so the stretch of a heavy atom's bond to one of its light atoms can be several times too low. The layer's copies are spectators, and whatever the equation names is added to them. Every structure has that same count, which stay whole on the slab but are arranged anew, and its energy is taken against the layer alone, as its own search arranged it, which needn't be the lowest way. What is added can squeeze the spectators into the rest of a small cell, which can cost more than on a wide face at this coverage. Only a metal atom that is added, bare or in a complex, may bond to spectators, and not if one of its ligands is their like. Any other bond to one counts as another species, and so as another step. Whether such a layer would form, or last at a process's temperature, isn't tested here.", "the_layer_alone_in_rev-vdW-DF2": {"copies_by_their_bonds": {"C to 1 Ir (×2); O to 1 Ir (×2)": 2, "C to 1 Ir (×3); O to 1 Ir (×2)": 1}}, "known_errors": ["Against 9 binding energies of H, O and small molecules on Ru, Rh and Ir, derived from measurements, the mean absolute error was 0.33 eV (29% of the mean size) in rev-vdW-DF2, 0.49 (43%) in r²SCAN+rVV10, 0.33 (29%) in optB88-vdW and 0.29 (25%) in RPBE. In rev-vdW-DF2, all of them were too strong. RPBE's error is mostly that of NH₃ and two alkanes, which it binds too weakly or not at all. In rev-vdW-DF2, 7 differences between them of over 0.2 eV (0.61 on average) were 25% off, and 100% had the right sign. So rev-vdW-DF2 missed our pass mark (0.2 eV and 25%, with differences under 50% off and 85% right in sign). Trends between faces are barely tested. No measured case had a halogen, a precursor or a large ligand, or was on Mo or a compound.", "That check is of clean faces. Among spectators only two values were checked, water's binding among O on Ru and CO's barrier to burning among O on Rh (with 0.44 of a layer, against the measured 0.5), and the mean absolute error was 0.18 eV (20% of the mean size) in rev-vdW-DF2, 0.33 (37%) in r²SCAN+rVV10, 0.18 (21%) in optB88-vdW and 0.27 (30%) in RPBE. These are too few for a pass.", "A lower arrangement may exist. A fragment that is no step's reactant has seldom had such a start.", "Of 161 random states and tops on covered faces, a search twice as long from another seed found one lower by over 0.1 eV for 29 (18%), by 1.12 eV at most, and only a higher one for 25. It found one for 1 of the 2 that had none.", "In 14 random cases with no spin in the narrower cells, VASP's r²SCAN+rVV10 gave the saddles' heights over their two ends within 0.008 eV of this program's on average (1.0% of their mean size), and 0.04 eV at worst."], "search": "The learned potential PET-MAD relaxed 56 starts, and then 32 changes to the lowest. Some were set aside, as it broke up (41 starts); it bonded to a spectator (3 starts); a spectator broke up (1 start). Another learned potential relaxed the lowest again. DFT relaxed 4 of the proposed structures.", "reaction": "SiH4(g) → SiH3* + 0.5 H2(g)", "its_energy_eV": {"covered": {"rev-vdW-DF2": -2.12, "r²SCAN+rVV10": -2.41, "optB88-vdW": -2.04, "RPBE": -1.77, "range": "0.64 eV, 31% of their mean size (0.37 eV without RPBE)", "signs": "agree"}}, "in_rev-vdW-DF2": {"bonded": "Si to 2 Ir; H to 1 Ir", "bonds_to_the_slab_Å": {"Si1–Ir(s)": [2.34, 2.44], "H3–Ir(s)": [1.66]}, "own_bonds_Å": {"Si1–H2": 1.5, "Si1–H4": 1.5}, "bader_charge_e": 0.55, "bader_charges_e": {"Si1": 2.05, "H2": -0.65, "H3": -0.21, "H4": -0.64}, "work_function_eV": {"the_layer_alone": 4.23, "with_it": 4.07}, "wavenumbers_cm-1": "72 190 221 351 469 527 559 673 929 1893 2094 2120", "to_the_nearest_spectators_Å": ["H3–O(l) 2.72", "Si1–O(l) 3.79", "H4–H(l) 5.13"], "structure_Å": "Si1 0.00 0.00 1.92; H2 -1.09 -0.22 2.93; H3 0.17 -1.88 1.63; H4 1.27 0.22 2.68; Ir(s) -0.50 1.14 -0.06; Ir(s) 0.09 -1.53 0.01; O(l) 0.58 -4.54 2.05; O(l) 3.75 0.14 1.38; H(l) 4.28 4.35 2.29"}, "notes": ["On the clean face it relaxed to SiH* + 2 H*.", "Some of the clean face's values are from a cell of another width."], "doubts": ["Some of these results are doubtful; see the notes after them."], "notes_on_the_results": {"doubts": ["In rev-vdW-DF2 1 of 4 starts of SiH3* didn't stay as they were. The lowest of those became SiH2* + H*, 0.02 eV above the given state, which may be short-lived."]}, "run_times": ["a search for a fragment's layers with the learned potential PET-MAD (260 atoms): 10,130 s on 16 vCPUs (AMD EPYC).", "anneals by molecular dynamics, and relaxations with a learned potential, and not DFT (162 atoms): 131 s on one shared H100.", "relaxations with a learned potential, and not DFT, 2 runs (162 to 166 atoms): 2 s each on one shared H100.", "rev-vdW-DF2 relaxation of a slab in our DFT code, 9 runs (162 to 166 atoms): 751 to 2,472 s each on 16 vCPUs (AMD EPYC, Intel Xeon).", "rev-vdW-DF2 single point on a slab in our DFT code, with a search for lower electronic states, 4 runs (162 to 166 atoms): 196 to 1,807 s each on 16 vCPUs (AMD EPYC, Intel Xeon).", "a search for a fragment's poses with the learned potential PET-MAD (124 atoms): 275 s on 16 vCPUs (Intel Xeon).", "a search for a fragment's poses among spectators with the learned potential PET-MAD (166 atoms): 953 s on 16 vCPUs (AMD EPYC).", "r²SCAN+rVV10 single point on a slab in our DFT code, with a search for lower electronic states, 2 runs (162 to 166 atoms): 373 to 738 s each on 16 vCPUs (AMD EPYC, Intel Xeon).", "optB88-vdW single point on a slab in our DFT code, with a search for lower electronic states, 2 runs (162 to 166 atoms): 105 to 160 s each on 16 vCPUs (AMD EPYC).", "RPBE single point on a slab in our DFT code, with a search for lower electronic states, 2 runs (162 to 166 atoms): 88 to 160 s each on 16 vCPUs (AMD EPYC, Intel Xeon).", "rev-vdW-DF2 force constants of an adsorbate by finite differences in our DFT code (166 atoms): 1,101 s on 16 vCPUs (AMD EPYC)."]}